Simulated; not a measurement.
{"formula": "SrCaSn2O6", "space_group": "Pmn2_1", "property": "surface energy and band edges", "of": {"face": "(0 1 0)", "termination": "2 O, with SrO at 1.00 Å beneath it as cut"}, "method": {"name": "r²SCAN on a slab, with HSE06 for the band edges that are marked so", "program": "dft", "known_error": "In our tests on ten faces, ionisation energies were on average 0.4 eV off in HSE06 and 0.8 in r²SCAN, and up to 1.1 and 1.7 too low (MgO), and seven faces' affinities 0.3 and 0.4 eV off on average, and up to 0.9 and 1.2; the surface energy is untested."}, "notes": ["The band edges are the crystal's own, and leave out the face's states in the gap.", "The cut breaks 13.4 Sr–O (2.62 to 2.75 Å) and 8.9 Sn–O (2.07 Å) bonds per nm², for the two new faces together.", "The slab is bare and stoichiometric. A learned potential (PET-OMat) chose its cut and starting positions, from which r²SCAN relaxed it, with its middle held. A reconstruction may have been missed.", "The values leave out spin–orbit coupling.", "The remaining notes are on the crystal's structure and ground state.", "The gap in r²SCAN is typically 20 to 30% too narrow, by our tests."], "structure": {"cell": {"a": 7.989, "b": 5.718, "c": 5.622}, "sites": [["Sr", "2a", 0, 0.218, 0], ["Ca", "2a", 0, 0.698, 0.4785], ["Sn", "4b", 0.2493, 0.7526, 0.9925], ["O", "2a", 0, 0.2821, 0.5675], ["O", "2a", 0, 0.7719, 0.8938], ["O", "4b", 0.2009, 0.9524, 0.2926], ["O", "4b", 0.2068, 0.4676, 0.2087]], "relaxed_in": "r²SCAN", "starting_structure": "a calculated one from the Open Quantum Materials Database", "slab": {"atoms": 60, "thickness_A": 17.2, "surface_cell": {"a": 5.62, "b": 7.99, "gamma": 90.0}}}, "values": {"surface_energy_J_per_m2": 1.43, "ionisation_energy_eV": 6.7, "electron_affinity_eV": 3.79, "ionisation_energy_hse06_eV": 7.44, "electron_affinity_hse06_eV": 3.61, "gap_at_face_eV": 2.11, "filled_surface_states_above_valence_top_eV": 0.49, "empty_surface_states_below_conduction_bottom_eV": 0.31, "tensile_surface_stress_averaged_over_directions_N_per_m": 1.1, "outer_atoms_move_out_from_slab_middle_A": {"O": -0.21}}, "ground_state": {"method": "r²SCAN", "program": "dft", "energy_above_hull_meV_per_atom": 10, "magnetic_order": "none"}, "notes_on_the_results": {"notes": ["Another cut of this face gives 1.44 J/m²."]}, "run_times": {"this_property": ["The learned potential PET-OMat, first guess at the structure, which DFT may not use (20 atoms): 9 s on 4 vCPUs (Intel Xeon).", "The learned potential PET-OMat, screening and relaxations of candidate slabs, 4 runs (at most 128 atoms): from 93 s (1 face) to 9.6 min (12 faces) on 16 vCPUs (AMD EPYC), summing to 16 min.", "r²SCAN single point, 10 runs (cell with vacuum): from 18 s (40 atoms, 9 k-points) to 53 s (100 atoms, 12 k-points) on 16 vCPUs, summing to 5.3 min.", "r²SCAN single point, 8 runs: from 17 s (20 atoms, 72 k-points) to 54 s (40 atoms, 12 k-points, cell with vacuum) on 4 vCPUs (AMD EPYC), summing to 4.1 min.", "r²SCAN relaxation in a fixed cell, 8 runs (cell with vacuum): from 22 s (40 atoms, 9 k-points, 6 steps) to 65 s (100 atoms, 6 k-points, 8 steps) on 16 vCPUs, summing to 4.4 min.", "r²SCAN single point with band energies, 4 runs (cell with vacuum): from 43 s (60 atoms, 12 k-points, bands at 22 k-points) to 2.3 min (100 atoms, 12 k-points, bands at 18 k-points) on 16 vCPUs (AMD EPYC), summing to 6.0 min.", "r²SCAN single point with band energies, 2 runs (20 atoms, bands at 1 k-point): 13 s (32 k-points) and 15 s (36 k-points) on 4 vCPUs (AMD EPYC).", "HSE06 single point with band energies (20 atoms, 32 k-points, bands at 1 k-point): 26 s on 16 vCPUs (AMD EPYC).", "HSE06 single point, 4 runs (cell with vacuum): from 51 s (40 atoms, 6 k-points) to 2.1 min (60 atoms, 6 k-points) on 16 vCPUs (AMD EPYC), summing to 5.0 min.", "Together these used 10 vCPU-hours.", "These runs were for 5 cuts of its faces together."]}}